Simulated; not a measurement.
{"formula": "CdIn2O4", "space_group": "Fd-3m", "property": "lattice thermal conductivity", "of": {"temperature_K": 300}, "method": {"name": "the phonons' Boltzmann equation with three-phonon, four-phonon and isotope scattering, and wave-like tunnelling between branches, on forces from r²SCAN", "program": "The DFT code, phono3py 4.13 and FourPhonon 1.3, with our own scripts for the force constants", "known_error": "In our test of r²SCAN near 300 K on 44 crystals that are bonded in three dimensions, it lay typically 13% above single crystals' measured values and 50% above polycrystals', and one in ten was off by a factor of 2."}, "notes": ["The conductivity is a mean over directions, for the perfect lattice as it is at 0 K, whether or not that survives to this temperature.", "The force constants were fitted to the forces in 44 randomly displaced supercells, with Born charges found by perturbation theory with r²SCAN.", "The strongest bonds set the cubic forces' share, which says little of a loosely held atom.", "The carriers' medians are weighted by the heat that each mode carries, and that of the free path needn't be the product of the other two. These medians follow whichever modes still carry the heat, so more scattering can raise them.", "Branches are counted from the lowest at each wavevector.", "The phonons' mesh has 729 wavevectors, and a listed mode's share of the heat is that of all its equivalent wavevectors together. The modes nearest Γ also stand for the longer waves that the mesh misses, so their shares, and those of the lowest frequencies, depend on the mesh.", "Tunnelling between branches is in the conductivity, and is left out of the shares of the heat and of the medians.", "The crystal is taken as perfectly ordered, and any mixing of its elements on one kind of site, as in a solid solution, would usually lower the conductivity, and greatly if their masses differ widely.", "Wavevectors q are in the reciprocal axes of the conventional cell.", "The remaining notes are on the crystal's structure and ground state.", "The gap of an oxide of Zn, Cd, In or tetravalent Sn in r²SCAN is often half the real one."], "values": {"conductivity_W_per_m_K": 17, "isotopically_pure_conductivity_W_per_m_K": 17, "conductivity_in_100_nm_grains_W_per_m_K": 6.9, "frequency_below_which_heat_is_carried_in_100_nm_grains_cm-1": {"50%": 71, "90%": 189}, "percent_of_heat_by_the_lowest_three_branches_in_100_nm_grains": 60, "lattice_thermal_diffusivity_mm2_per_s": 6.8, "isochoric_heat_capacity_MJ_per_m3_K": 2.42, "heat_carriers": {"median_free_path_nm": 170, "median_speed_km_per_s": 2.5, "median_lifetime_ps": 50, "percent_of_heat_capacity_that_carries_half_the_heat": 0.54}, "frequency_below_which_heat_is_carried_cm-1": {"50%": 43, "90%": 138}, "percent_of_heat_by_frequency_cm-1": {"0 to 20": 11, "20 to 40": 23, "40 to 60": 29, "60 to 80": 19, "80 to 100": 3, "100 to 120": 3, "120 to 140": 3, "140 to 160": 3, "160 to 180": 2, "over 180": 4}, "percent_of_heat_by_branch": {"1": 27, "2": 31, "3": 25, "4": 1, "5": 2, "6": 1, "7 to 42": 14}, "modes_that_carry_the_most_heat": [{"branch": 3, "at": "q = (1/9, 1/9, 1/9)", "equivalent_wavevectors": 8, "frequency_cm-1": 40, "speed_km_per_s": 5.6, "lifetime_ps": 120, "percent_of_heat": 10.4}, {"branch": 1, "at": "q = (1/9, 1/9, 1/9)", "equivalent_wavevectors": 8, "frequency_cm-1": 17, "speed_km_per_s": 2.4, "lifetime_ps": 370, "percent_of_heat": 5.4}, {"branch": 2, "at": "q = (1/9, 1/9, 1/9)", "equivalent_wavevectors": 8, "frequency_cm-1": 17, "speed_km_per_s": 2.4, "lifetime_ps": 370, "percent_of_heat": 5.4}, {"branch": 3, "at": "q = (2/9, 0, 0)", "equivalent_wavevectors": 6, "frequency_cm-1": 42, "speed_km_per_s": 5.1, "lifetime_ps": 97, "percent_of_heat": 4.7}, {"branch": 3, "at": "q = (1/3, 1/9, 1/9)", "equivalent_wavevectors": 24, "frequency_cm-1": 71, "speed_km_per_s": 4.8, "lifetime_ps": 33, "percent_of_heat": 4.2}, {"branch": 1, "at": "q = (2/9, 0, 0)", "equivalent_wavevectors": 6, "frequency_cm-1": 24, "speed_km_per_s": 2.9, "lifetime_ps": 260, "percent_of_heat": 4.0}, {"branch": 2, "at": "q = (2/9, 0, 0)", "equivalent_wavevectors": 6, "frequency_cm-1": 24, "speed_km_per_s": 2.9, "lifetime_ps": 260, "percent_of_heat": 4.0}, {"branch": 1, "at": "q = (1/3, 1/9, 1/9)", "equivalent_wavevectors": 24, "frequency_cm-1": 35, "speed_km_per_s": 2.8, "lifetime_ps": 88, "percent_of_heat": 3.9}], "heat_capacity_weighted_anharmonic_linewidth_percent_of_frequency": 1.4, "cubic_forces_at_classical_thermal_displacements_percent_of_harmonic": 18, "four_phonon_percent_of_heat_carrying_phonons_scattering": 5, "tunnelling_percent_of_conductivity": 3}, "structure": {"origin_choice": 2, "cell": {"a": 9.201}, "sites": [["Cd", "8a", 0.125, 0.125, 0.125], ["In", "16d", 0.5, 0.5, 0.5], ["O", "32e", 0.2631, 0.2631, 0.2631]], "relaxed_in": "r²SCAN", "starting_structure": "a measured one from the Crystallography Open Database"}, "ground_state": {"method": "r²SCAN", "program": "dft", "energy_above_hull_meV_per_atom": 0, "magnetic_order": "none"}, "notes_on_the_results": {"notes": ["The conductivity would be 5% higher without four-phonon scattering, and 1% lower in the relaxation-time approximation.", "Our own correction for the longest sound waves, which phono3py's mesh samples poorly, gives 16% of the conductivity.", "The grains' walls are taken to scatter every phonon. The conductivity in grains includes 0.39 W/(m K) of tunnelling, which was calculated again with the walls' scattering added to the modes' widths.", "Tunnelling isn't calculated again for the mean values without four-phonon scattering and with one isotope of each element, but is held at 0.53 W/(m K).", "By the fitted force constants, the lowest optical mode at Γ is 86 cm⁻¹, with 92% of its kinetic energy on In; and the lowest mode of the waves that double the cell, at L, is 58 cm⁻¹, moving the atoms mostly across the wavevector, with 63% of its kinetic energy on In, 23% on Cd and 14% on O. A mode can be low because its atoms are heavy, so these shares needn't show which atom is held most loosely.", "A separate calculation of its harmonic spectrum, by frozen waves, found no imaginary mode at its own wavevectors."]}, "run_times": {"this_property": ["Drawing of randomly displaced supercells: 1 s on 4 vCPUs (AMD EPYC).", "r²SCAN single point, 24 runs: from 15 s (42 atoms, 12 k-points) to 1.9 min (70 atoms, 12 k-points) on 4 vCPUs, summing to 19 min.", "r²SCAN single point, 24 runs: from 6 s (42 atoms, 12 k-points) to 24 s (70 atoms, 9 k-points) on 16 vCPUs, summing to 6.1 min.", "r²SCAN DFPT permittivity and Born charges with their ground state (14 atoms, 4×4×4 k-mesh, further k-points of its own for the field's response): 53 s on 4 vCPUs (Intel Xeon Platinum 8259CL).", "phono3py and FourPhonon, phonon Boltzmann transport with three-phonon scattering and randomly sampled four-phonon processes, after a fit of force constants to given forces (14 atoms, 729 three-phonon q-points): 99 s on 16 vCPUs (Intel Xeon).", "Together these used 3.4 vCPU-hours."]}}